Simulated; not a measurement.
{"formula": "BaCoTeO6", "space_group": "C2", "property": "electric field gradients and quadrupole couplings", "method": {"name": "r²SCAN+U (U = 2.3 eV on Co)", "program": "dft", "known_error": "In our tests on 74 crystals, none a known magnet or with a U, 83 quadrupole couplings lay typically 10% from the measured ones, but small ones can be far off, and in four salts with nearly degenerate d orbitals Fe's Mössbauer splittings were mostly 1.6 to 3 times too large."}, "notes": ["The gradients are for atoms at rest. Vzz is the tensor's principal value of largest size. A coupling is the size of eQVzz/h, for the isotope's tabulated quadrupole moment Q (Stone, IAEA, INDC(NDS)-0833, 2021). A site's number counts its element's sites in the structure's order.", "Spin–orbit coupling is left out, which can move the gradients at and beside Te. In our tests it moved some heavy elements' by next to nothing, and Bi's in Bi₂Se₃ by over half.", "The gradients are those of the magnetic state, whose order, uneven filling of the orbitals or slight distortion can give a site a gradient or an asymmetry that the structure's symmetry forbids. Where it makes a site's atoms differ, the largest is given. An NQR line leaves out the hyperfine field of that order, which would split it.", "The remaining notes are on the crystal's structure and ground state.", "The crystal's structure is within 0.1 Å of space group P312.", "In our tests on oxides, the gap in r²SCAN with a U missed measured ones by 0.5 eV on average, and was about as often too wide as too narrow.", "r²SCAN+U can choose the wrong magnetic order, or give one to a crystal that really has none.", "With a U, an order of the d orbitals can distort a crystal far more than it really does."], "caution": "Some of these results are doubtful; see the notes after them.", "values": {"sites": {"Ba": {"Vzz_1e21_V_per_m2": -15.9, "asymmetry": 0.04, "isotope": "137Ba", "quadrupole_coupling_size_MHz": 90.5, "highest_NQR_line_MHz": 45.2}, "Co": {"Vzz_1e21_V_per_m2": -13.7, "asymmetry": 0.49, "Vzz_axis": "at 79° to its shortest bond (to O)", "isotope": "59Co", "quadrupole_coupling_size_MHz": 139, "highest_NQR_line_MHz": 29.1}, "Te": {"Vzz_1e21_V_per_m2": 5.27, "asymmetry": 0.18}, "O1": {"Vzz_1e21_V_per_m2": -11.0, "asymmetry": 0.79, "isotope": "17O", "quadrupole_coupling_size_MHz": 6.79, "highest_NQR_line_MHz": 1.86}, "O2": {"Vzz_1e21_V_per_m2": -9.14, "asymmetry": 0.92, "isotope": "17O", "quadrupole_coupling_size_MHz": 5.66, "highest_NQR_line_MHz": 1.52}, "O3": {"Vzz_1e21_V_per_m2": -10.7, "asymmetry": 0.79, "isotope": "17O", "quadrupole_coupling_size_MHz": 6.65, "highest_NQR_line_MHz": 1.82}}}, "structure": {"cell": {"a": 5.086, "b": 8.734, "c": 5.837, "beta": 90.56}, "sites": [["Ba", "2a", 0, 0, 0], ["Co", "2b", 0, 0.6698, 0.5], ["Te", "2b", 0, 0.3325, 0.5], ["O", "4c", 0.1124, 0.5029, 0.6855], ["O", "4c", 0.1875, 0.8032, 0.685], ["O", "4c", 0.1967, 0.1903, 0.6862]], "relaxed_in": "r²SCAN+U (U = 2.3 eV on Co)", "starting_structure": "a calculated one from the Alexandria database"}, "ground_state": {"method": "r²SCAN+U", "program": "dft", "energy_above_hull_meV_per_atom": 3, "magnetic_order": "antiferromagnetic"}, "notes_on_the_results": {"notes": ["By Löwdin's projections, Co's d orbitals hold 7.06 electrons, and dxy + dx²−y² − (dxz + dyz)/2 − dz² is −0.48, with z along the axis of Vzz. These counts move charge from anions to cations, so they compare only between sites with like neighbours, and to about 0.03 electron. A positive imbalance makes Vzz more positive, but uneven p orbitals, which aren't counted, often outweigh it.", "Where the asymmetry is near 1, Vzz's sign and axis say little.", "The remaining notes are on the crystal's structure and ground state.", "The crystal's relaxation began in space group P312 with 9 atoms in the primitive cell, and didn't keep that symmetry.", "The electrons with a U may settle in several states, and this is the lowest that a search found in this cell."]}, "run_times": {"this_property": ["r²SCAN+U single point with electric field gradients (18 atoms, 180 k-points, spin-polarised): 47 s on 16 vCPUs (AMD EPYC).", "r²SCAN+U single point (18 atoms, 180 k-points, spin-polarised): 47 s on 16 vCPUs (AMD EPYC).", "Together these used 25 vCPU-minutes."]}}